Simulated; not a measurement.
{"fragment": "Ru(CO)2", "formula": "RuC2O2", "covered_by": "SiCl*, 8 in the cell, or 8.2 a nm²", "face": "CsCl-type RuSi(110)", "about": "Part of a network of reactions for the thermal atomic layer deposition of RuSi on itself. The slab was cut from the crystal at rev-vdW-DF2's lattice (a = 2.931 Å), and is 6.3 Å thick, with its lowest 50% of atoms held and Ru and Si outermost. In rev-vdW-DF2 it had the lowest surface energy of 8 endings of 5 low-index faces that aren't polar, each in its smallest cell, at chemical potentials midway between those of the film's equilibria with its two neighbouring solids. In rev-vdW-DF2's tests of this slab with Cl, CO and an adatom, a finer k-mesh than the energies' moved an energy of adsorption by up to 0.03 eV (1.5%), a wider cell (where the site was the same) by 0.02 eV (1.1%), and more held layers by 0.04 eV (2.2%), where the percentages are of those energies' mean size. The film is taken to be this form of the crystal, though it may grow in another, or be amorphous.", "method": "Plane-wave PAW DFT in our DFT code. rev-vdW-DF2 made the structures and vibrations, from starts that learned potentials proposed, and r²SCAN+rVV10, optB88-vdW and RPBE are single points on those structures. optB88-vdW is close kin to rev-vdW-DF2, so their agreement shows little. RPBE has no dispersion, so it binds large fragments too weakly, to the slab and to each other. A star marks what is adsorbed. Energies are electronic, with no zero-point energy unless they say so. PET-MAD ran with D3 dispersion. The slab is Ru32Si32, with its lowest 32 atoms held, in a cell of 0.97 nm² by 25 Å, with a dipole correction. Its k-mesh is 2×2 shifted for structures and 3×3 for energies, which are extrapolated from a Gaussian smearing of 0.2 eV. Each energy had a search for lower electronic states. rev-vdW-DF2's also tested for a magnet, and the other methods have spin only where it found one. In a bond or a structure the slab's atoms are marked (s) and the layer's (l), and z is from the slab's highest atom under the layer alone. Atoms count as bonded within 1.22 times the sum of their covalent radii plus 0.1 Å, and hollows of different stacking aren't told apart. Wavenumbers are with the slab held still, so by the reduced mass the stretch of a bond to one of its atoms is too low, by up to about half where that atom is much the lighter. The layer is held still too, so the stretch of a heavy atom's bond to one of its light atoms can be several times too low. The layer's copies are spectators, and whatever the equation names is added to them. Every structure has that same count, which stay whole on the slab but are arranged anew, and its energy is taken against the layer alone, as its own search arranged it, which needn't be the lowest way. What is added can squeeze the spectators into the rest of a small cell, which can cost more than on a wide face at this coverage. Only a metal atom that is added, bare or in a complex, may bond to spectators, and not if one of its ligands is their like. Any other bond to one counts as another species, and so as another step. Whether such a layer would form, or last at a process's temperature, isn't tested here.", "the_layer_alone_in_rev-vdW-DF2": {"copies_by_their_bonds": {"Si to 2 Ru and 1 Si": 7, "Si to 1 Ru and 1 Si": 1}, "contacts_of_bonding_length_between_copies": {"Si–Si": 4, "Cl–Si": 1}}, "known_errors": ["Against 9 binding energies of H, O and small molecules on Ru, Rh and Ir, derived from measurements, the mean absolute error was 0.33 eV (29% of the mean size) in rev-vdW-DF2, 0.49 (43%) in r²SCAN+rVV10, 0.33 (29%) in optB88-vdW and 0.29 (25%) in RPBE. In rev-vdW-DF2, all of them were too strong. RPBE's error is mostly that of NH₃ and two alkanes, which it binds too weakly or not at all. In rev-vdW-DF2, 7 differences between them of over 0.2 eV (0.61 on average) were 25% off, and 100% had the right sign. So rev-vdW-DF2 missed our pass mark (0.2 eV and 25%, with differences under 50% off and 85% right in sign). Trends between faces are barely tested. No measured case had a halogen, a precursor or a large ligand, or was on Mo or a compound.", "In all 26 whole reactions that were checked against tabulated enthalpies (of metal halides, carbonyls and RuO₄), all four methods put the way from the gaseous precursor to the film too far uphill, by a mean 1.6 to 1.9 eV a molecule (47% to 57% of the mean size). Their spread doesn't show this error, and how it's shared among the steps is unknown.", "That check is of clean faces. Among spectators only two values were checked, water's binding among O on Ru and CO's barrier to burning among O on Rh (with 0.44 of a layer, against the measured 0.5), and the mean absolute error was 0.18 eV (20% of the mean size) in rev-vdW-DF2, 0.33 (37%) in r²SCAN+rVV10, 0.18 (21%) in optB88-vdW and 0.27 (30%) in RPBE. These are too few for a pass.", "A lower arrangement may exist. A fragment that is no step's reactant has seldom had such a start.", "Of 161 random states and tops on covered faces, a search twice as long from another seed found one lower by over 0.1 eV for 29 (18%), by 1.12 eV at most, and only a higher one for 25. It found one for 1 of the 2 that had none.", "In 14 random cases with no spin in the narrower cells, VASP's r²SCAN+rVV10 gave the saddles' heights over their two ends within 0.008 eV of this program's on average (1.0% of their mean size), and 0.04 eV at worst."], "search": "The learned potential PET-MAD relaxed 72 starts, and then 64 changes to the lowest. Some were set aside, as a spectator broke up (31 starts); a spectator rose out of contact with the slab (14 starts); it bonded to a spectator (1 start). Another learned potential relaxed the lowest again. DFT relaxed 3 of the proposed structures.", "reaction": "Ru(solid) + 2 CH4(g) + 2 H2O(g) → Ru(CO)2* + 6 H2(g)", "its_energy_eV": {"covered": {"rev-vdW-DF2": 3.85, "r²SCAN+rVV10": 4.39, "optB88-vdW": 3.29, "RPBE": 4.96, "range": "1.67 eV, 41% of their mean size (1.10 eV without RPBE)", "signs": "agree"}, "clean": {"rev-vdW-DF2": 3.13, "r²SCAN+rVV10": 3.47, "optB88-vdW": 2.93, "RPBE": 3.7}}, "rise_from_the_clean_face_eV": {"rev-vdW-DF2": 0.72, "r²SCAN+rVV10": 0.92, "optB88-vdW": 0.36, "RPBE": 1.26, "range": "0.90 eV, 110% of their mean size (0.56 eV without RPBE)", "signs": "agree"}, "in_rev-vdW-DF2": {"bonded": "Ru to 2 Ru and 2 Si; C to 1 Ru; Ru to a spectator's Si (×2)", "bonded_on_the_clean_face": "Ru to 2 Ru and 2 Si; C to 1 Ru", "bonds_to_the_slab_Å": {"Ru1–Si(s)": [2.45, 2.46], "Ru1–Ru(s)": [2.79, 3.03], "C2–Ru(s)": [2.09]}, "own_bonds_Å": {"Ru1–C2": 2.01, "C2–O3": 1.18, "Ru1–C4": 1.9, "C4–O5": 1.15}, "bader_charge_e": -0.7, "bader_charges_e": {"Ru1": -0.19, "C2": 0.76, "O3": -1.1, "C4": 0.93, "O5": -1.09}, "work_function_eV": {"the_layer_alone": 5.03, "with_it": 5.66}, "wavenumbers_cm-1": "90 136 158 170 173 195 234 372 403 437 462 484 502 1816 1990", "to_the_nearest_spectators_Å": ["Ru1–Si(l) 2.44", "Ru1–Si(l) 2.44", "O3–Cl(l) 2.81"], "structure_Å": "Ru1 0.00 0.00 1.73; C2 -1.85 0.76 1.91; O3 -2.68 0.83 2.74; C4 -0.01 -0.33 3.61; O5 -0.17 -0.52 4.73; Si(s) 1.09 1.03 -0.21; Si(s) -0.76 -1.39 -0.16; Ru(s) 1.82 -1.35 -0.28; Ru(s) -1.73 1.12 -0.15; Si(l) 1.19 2.02 2.40; Si(l) 0.76 -2.32 1.80; Cl(l) -2.62 3.59 3.29"}, "doubts": ["Some of these results are doubtful; see the notes after them."], "notes_on_the_results": {"doubts": ["Ru(CO)2*, with the layer, moves an atom of the slab by about 1.59 Å, so it doesn't simply lie on the face as that was cut.", "The layer itself may not last. In rev-vdW-DF2 a structure of it in which a copy broke up lay 0.77 eV lower, and was set aside."]}, "run_times": ["a search for a fragment's layers with the learned potential PET-MAD (96 atoms): 2,830 s on 16 vCPUs (AMD EPYC).", "anneals by molecular dynamics, and relaxations with a learned potential, and not DFT (80 atoms): 96 s on one shared H100.", "relaxations with a learned potential, and not DFT, 2 runs (80 to 85 atoms): 2 s each on one shared H100.", "rev-vdW-DF2 relaxation of a slab in our DFT code, 8 runs (80 to 85 atoms): 80 to 340 s each on 16 vCPUs (AMD EPYC, Intel Xeon).", "rev-vdW-DF2 single point on a slab in our DFT code, with a search for lower electronic states, 3 runs (80 to 85 atoms): 38 to 518 s each on 16 vCPUs (AMD EPYC, Intel Xeon).", "a search for a fragment's poses with the learned potential PET-MAD (69 atoms): 656 s on 16 vCPUs (AMD EPYC).", "a search for a fragment's poses among spectators with the learned potential PET-MAD (85 atoms): 567 s on 16 vCPUs (AMD EPYC).", "r²SCAN+rVV10 single point on a slab in our DFT code, with a search for lower electronic states, 2 runs (80 to 85 atoms): 137 to 161 s each on 16 vCPUs (AMD EPYC).", "optB88-vdW single point on a slab in our DFT code, with a search for lower electronic states, 2 runs (80 to 85 atoms): 49 to 230 s each on 16 vCPUs (AMD EPYC, Intel Xeon).", "RPBE single point on a slab in our DFT code, with a search for lower electronic states, 2 runs (80 to 85 atoms): 34 to 40 s each on 16 vCPUs (AMD EPYC, Intel Xeon).", "rev-vdW-DF2 force constants of an adsorbate by finite differences in our DFT code (85 atoms): 329 s on 16 vCPUs (AMD EPYC)."]}